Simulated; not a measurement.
{"formula": "PdGa3", "space_group": "Pnma", "property": "plasma frequency and Fermi velocity", "method": {"name": "r²SCAN", "program": "The DFT code and BoltzTraP2 26.3.1", "known_error": "In our tests on 28 metals, its plasma frequencies missed the measured ones by 13% in the median and were mostly too high, most of all in the magnets Fe and FeSn, at 1.7 and 2.6 times the measured."}, "notes": ["BoltzTraP2 interpolated the bands from 936 irreducible k-points. The sums over the Fermi surface are at 300 K, without spin–orbit coupling. The plasma frequency is Drude's, unscreened. All electrons are taken to have one mean free path λ, which isn't calculated. Correlations that make electrons heavier are left out."], "values": {"plasma_frequency_eV": 5.6, "rms_fermi_velocity_1e5_m_per_s": 8.23, "resistivity_times_mean_free_path_1e-16_ohm_m2": 13.8, "lowest_plasma_frequency_eV": 5.39, "highest_plasma_frequency_eV": 5.83, "resistivity_times_mean_free_path_along_best_axis_1e-16_ohm_m2": 13.2, "resistivity_times_mean_free_path_along_worst_axis_1e-16_ohm_m2": 15.0}, "structure": {"cell": {"a": 6.513, "b": 7.962, "c": 5.108}, "sites": [["Pd", "4c", 0.1456, 0.25, 0.0663], ["Ga", "4c", 0.5457, 0.25, 0.9319], ["Ga", "8d", 0.1642, 0.5323, 0.8343]], "relaxed_in": "r²SCAN", "starting_structure": "a guess, made by putting other elements into a known structure and scaling its cell"}, "ground_state": {"method": "r²SCAN", "program": "dft", "energy_above_hull_meV_per_atom": 58, "magnetic_order": "none"}, "notes_on_the_results": {"notes": ["The plasma frequency is 5.83 eV along b, 5.57 along c and 5.39 along a, with a root mean square of 5.60. On their own k-mesh, these sums have 0.29 states per eV and atom at the Fermi level.", "The resistivity times λ is 13.2 × 10⁻¹⁶ Ω m² along b, 13.5 along c and 15.0 along a, with a harmonic mean of 13.8.", "The remaining notes are on the crystal's structure and ground state.", "Another structure of this formula, one from Alexandria in space group Cmcm, lies 25 meV per atom below the crystal."]}, "run_times": {"this_property": ["r²SCAN single point with band energies, 7 runs (16 atoms, 180 k-points): from 12 s (bands at 60 k-points) to 74 s (bands at 936 k-points) on 16 vCPUs (Intel Xeon), summing to 5.0 min.", "BoltzTraP2, band interpolation and Boltzmann transport, 4 runs (16 atoms): from 11 s (7 bands, 60 irreducible k-points) to 13 s (8 bands, 350 irreducible k-points) on 4 vCPUs (AMD EPYC), summing to 47 s.", "Together these used 83 vCPU-minutes."]}}